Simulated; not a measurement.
{"formula": "Ti2TaAuC", "space_group": "P4/mmm", "property": "Mössbauer parameters", "of": {"nucleus": "197Au"}, "method": {"name": "r²SCAN", "program": "dft", "known_error": "Those of linear gold(I) were 11 to 38% too small, and those of square-planar gold(III) up to 1.9 mm/s off, most of all where the measured one is near zero. These runs use the DFT code's usual PAW data, as the ground state did."}, "notes": ["The hyperfine field rests on the calculated magnetic order, leaves out its orbital and dipolar parts, which can be as large, and isn't given as a value. It has hardly been tested at this nucleus, and may be several times off.", "Spin–orbit coupling is left out, which can move the gradients at and beside Ta and Au. In our tests it moved some heavy elements' by next to nothing, and Bi's in Bi₂Se₃ by over half.", "The gradients are those of the magnetic state, whose order, uneven filling of the orbitals or slight distortion can give a site a gradient or an asymmetry that the structure's symmetry forbids.", "The line was fitted to shifts from −1.47 to +2.45 mm/s, so one outside that range may be further off."], "caution": "The crystal's structure or ground state is in some doubt; see the notes after the results.", "structure": {"cell": {"a": 4.165, "c": 4.268}, "sites": [["Ti", "2e", 0, 0.5, 0.5], ["Ta", "1a", 0, 0, 0], ["Au", "1c", 0.5, 0.5, 0], ["C", "1b", 0, 0, 0.5]], "relaxed_in": "r²SCAN", "starting_structure": "a calculated one from the Alexandria database"}, "values": {"sites": {"Au": {"isomer_shift_mm_per_s": null, "quadrupole_splitting_mm_per_s": 0.55, "Vzz_1e21_V_per_m2": 5.17, "asymmetry": 0, "Vzz_axis": "along c", "contact_hyperfine_field_T": null}}}, "ground_state": {"method": "r²SCAN", "program": "dft", "energy_above_hull_meV_per_atom": 106, "magnetic_order": "ferromagnetic"}, "notes_on_the_results": {"notes": ["The parameters are for atoms at rest. Velocities are for the γ ray of 77.3 keV. The splitting has the sign of eQVzz, for the ground level's tabulated quadrupole moment Q of +547 mb (Stone, IAEA, INDC(NDS)-0833, 2021).", "At Au the isomer shift comes out as +4.05 mm/s.", "At Au the calculation gives a contact hyperfine field of −37.9 T, counted as positive along the crystal's net spin moment.", "By Löwdin's projections in the DFT code, Au's d orbitals hold 9.48 electrons, and dxy + dx²−y² − (dxz + dyz)/2 − dz² is −0.03, with z along the axis of Vzz. These counts move charge from anions to cations, so they compare only between sites with like neighbours, and to about 0.03 electron. A positive imbalance makes Vzz more positive, but uneven p orbitals, which aren't counted, often outweigh it.", "The isomer shift is against a source in Pt, from the density at the nucleus by a straight line that is fitted to the measured shifts of 12 sites. It misses those by nearly a fifth of their range, so the shift isn't given as a value.", "The remaining notes are on the crystal's structure and ground state.", "DFT often gives a metal weak moments that the real one lacks, so this one's may not be real."]}, "run_times": {"this_property": ["r²SCAN single point with electric field gradients (5 atoms, 5,096 k-points, spin-polarised): 3.0 min on 4 vCPUs (Intel Xeon).", "r²SCAN single point with electric field gradients on a coarser k-mesh as a check (5 atoms, 2,420 k-points, spin-polarised): 39 s on 4 vCPUs (Intel Xeon).", "r²SCAN single point (5 atoms, 1,152 k-points, spin-polarised): 44 s on 4 vCPUs (Intel Xeon).", "Together these used 18 vCPU-minutes."]}}